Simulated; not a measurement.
{"formula": "MoSCl", "space_group": "F-43m", "property": "electric field gradients and quadrupole couplings", "method": {"name": "r²SCAN", "program": "dft", "known_error": "In our tests on 74 crystals, 83 quadrupole couplings of various elements lay typically 10% from the measured ones, and within 25% four times in five, though small ones can be far off."}, "notes": ["The gradients are for atoms at rest. Vzz is the tensor's principal value of largest size. A coupling is the size of eQVzz/h, for the isotope's tabulated quadrupole moment Q (Stone, IAEA, INDC(NDS)-0833, 2021)."], "values": {"sites": {"Mo": {"Vzz_1e21_V_per_m2": 1.88, "asymmetry": 0.0, "isotope": "95Mo", "quadrupole_coupling_size_MHz": 1.0, "highest_NQR_line_MHz": 0.301}, "S": {"Vzz_1e21_V_per_m2": -4.09, "asymmetry": 0.0, "isotope": "33S", "quadrupole_coupling_size_MHz": 6.86, "highest_NQR_line_MHz": 3.43}, "Cl": {"Vzz_1e21_V_per_m2": -8.31, "asymmetry": 0.0, "Vzz_axis": "along ⟨111⟩", "isotope": "35Cl", "quadrupole_coupling_size_MHz": 16.4, "highest_NQR_line_MHz": 8.21}}}, "structure": {"cell": {"a": 9.759}, "sites": [["Mo", "16e", 0.1005, 0.1005, 0.1005], ["S", "16e", 0.8662, 0.8662, 0.8662], ["Cl", "16e", 0.3684, 0.3684, 0.3684]], "relaxed_in": "r²SCAN", "starting_structure": "a calculated one from the Materials Project"}, "ground_state": {"method": "r²SCAN", "program": "dft", "energy_above_hull_meV_per_atom": 0, "magnetic_order": "none"}, "notes_on_the_results": {"notes": ["Among the atoms of Cl, Vzz lies along 4 different directions.", "By Löwdin's projections, Cl's p orbital along the axis of Vzz holds 1.88 electrons, and the two across it 1.76 each on average. These counts move charge from anions to cations, so they compare only between sites with like neighbours, and to about 0.03 electron. In our tests an imbalance of under 0.2 electron followed the gradient poorly.", "The remaining notes are on the crystal's structure and ground state.", "At its size, the gap in r²SCAN is typically 20 to 40% too narrow, by our tests, and can be under half the real one."]}, "run_times": {"this_property": ["r²SCAN single point with electric field gradients (12 atoms, 6×6×6 k-mesh): 14 s on 4 vCPUs (Intel Xeon).", "r²SCAN single point (12 atoms, 6×6×6 k-mesh): 20 s on 4 vCPUs (Intel Xeon).", "Together these used 2.3 vCPU-minutes."]}}